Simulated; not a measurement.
{"formula": "Sb2XeF14", "space_group": "P-1", "property": "Mössbauer parameters", "of": {"nucleus": "121Sb"}, "method": {"name": "r²SCAN+rVV10", "program": "dft", "known_error": "In our tests its isomer shifts missed 16 measured ones by 0.5 mm/s on average, and its quadrupole couplings missed 83 measured ones of various elements, three of them Sb's, by 10% in the median."}, "notes": ["The parameters are for atoms at rest. Velocities are for the γ ray of 37.13 keV. The coupling is eQVzz, for the ground level's tabulated quadrupole moment Q of −543 mb (Stone, IAEA, INDC(NDS)-0833, 2021). A site's number counts its element's sites in the structure's order.", "The isomer shift is against InSb, from the density at the nucleus by a straight line that is fitted to the measured shifts of 16 sites. In our tests that line put InSb itself at +0.47 mm/s, and not at zero. How well it ranks similar crystals hasn't been tested.", "Spin–orbit coupling is left out, which can move the gradients at and beside Sb and Xe. In our tests it moved some heavy elements' by next to nothing, and Bi's in Bi₂Se₃ by over half.", "The remaining notes are on the crystal's structure and ground state.", "In a crystal of molecules, the gap in r²SCAN+rVV10 was typically 35 to 45% narrower than by G₀W₀ in our tests."], "values": {"sites": {"Sb1": {"isomer_shift_mm_per_s": 9.72, "quadrupole_coupling_mm_per_s": -4.7, "Vzz_1e21_V_per_m2": 10.7, "asymmetry": 0.69, "Vzz_axis": "towards a neighbouring F"}, "Sb2": {"isomer_shift_mm_per_s": 9.67, "quadrupole_coupling_mm_per_s": -6.03, "Vzz_1e21_V_per_m2": 13.7, "asymmetry": 0.27, "Vzz_axis": "towards a neighbouring F"}}, "mean_isomer_shift_mm_per_s": 9.7}, "structure": {"cell": {"a": 7.822, "b": 8.051, "c": 9.302, "alpha": 68.31, "beta": 87.85, "gamma": 65.14}, "sites": [["Sb", "2i", 0.0094, 0.1727, 0.2082], ["Sb", "2i", 0.3063, 0.1187, 0.7293], ["Xe", "2i", 0.3121, 0.5431, 0.2526], ["F", "2i", 0.0864, 0.2673, 0.801], ["F", "2i", 0.1317, 0.9721, 0.1319], ["F", "2i", 0.1585, 0.3056, 0.1223], ["F", "2i", 0.1595, 0.011, 0.4017], ["F", "2i", 0.1664, 0.6875, 0.9827], ["F", "2i", 0.1629, 0.9621, 0.7132], ["F", "2i", 0.1498, 0.6349, 0.7211], ["F", "2i", 0.1885, 0.2867, 0.5231], ["F", "2i", 0.2066, 0.6411, 0.4097], ["F", "2i", 0.3958, 0.9311, 0.9336], ["F", "2i", 0.4356, 0.2654, 0.7381], ["F", "2i", 0.4888, 0.3971, 0.1472], ["F", "2i", 0.5028, 0.9532, 0.6557], ["F", "2i", 0.4898, 0.6305, 0.5837]], "relaxed_in": "r²SCAN+rVV10", "starting_structure": "a measured one from the Crystallography Open Database"}, "ground_state": {"method": "r²SCAN+rVV10", "program": "dft", "energy_above_hull_meV_per_atom": 12, "magnetic_order": "none"}, "notes_on_the_results": {"notes": ["By Löwdin's projections, Sb1's valence shell holds 0.88 s and 1.45 p electrons, of which the p orbital along the axis of Vzz holds 0.48 electrons, and the two across it 0.48 each on average; Sb2's valence shell holds 0.88 s and 1.45 p electrons, of which the p orbital along the axis of Vzz holds 0.48 electrons, and the two across it 0.48 each on average. These counts move charge from anions to cations, so they compare only between sites with like neighbours, and to about 0.03 electron. In our tests an imbalance of under 0.2 electron followed the gradient poorly. In a few test crystals an s electron was worth about −19 mm/s of shift, and a p electron +1.", "The remaining notes are on the crystal's structure and ground state.", "Its volume ends 9% smaller than in the measured structure from which it began. The calculation leaves out thermal and zero-point expansion."]}, "run_times": {"this_property": ["r²SCAN+rVV10 single point with electric field gradients (34 atoms, 80 k-points): 52 s on 16 vCPUs (Intel Xeon).", "r²SCAN+rVV10 single point (34 atoms, 80 k-points): 82 s on 16 vCPUs (Intel Xeon).", "Together these used 36 vCPU-minutes."]}}